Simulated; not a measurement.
{"formula": "MnGeO2Br", "space_group": "P2_1/m", "property": "refractive index and optical absorption", "method": {"name": "r²SCAN+U+rVV10 by independent particles, moved to HSE06's gap, without excitons, local fields, phonons or spin–orbit coupling", "program": "dft", "known_error": "We have no test on magnets, and in our tests on 54 other crystals with direct gaps over 1.2 eV, it missed the refractive index measured below the gap by 3% on average."}, "notes": ["In a magnet one shift for all transitions is crude, and those within an ion's own shell, which colour many such crystals, are missing.", "The onsets share the error of HSE06's gap. We have no test on such magnets, and in our tests on 44 magnetic insulators of 3d metals HSE06 missed the measured gap by 0.7 eV on average.", "The remaining notes are on the crystal's structure and ground state.", "In our tests on oxides, the gap in r²SCAN with a U missed measured ones by 0.5 eV on average, and was about as often too wide as too narrow.", "r²SCAN+U+rVV10 can choose the wrong magnetic order, or give one to a crystal that really has none."], "structure": {"cell": {"a": 6.354, "b": 3.872, "c": 6.961, "beta": 104.4}, "sites": [["Mn", "2e", 0.1692, 0.25, 0.4203], ["Ge", "2e", 0.125, 0.25, 0.8964], ["O", "2e", 0.9697, 0.25, 0.6383], ["O", "2e", 0.9641, 0.25, 0.0938], ["Br", "2e", 0.5003, 0.25, 0.7292]], "relaxed_in": "r²SCAN+U+rVV10 (U = 1.7 eV on Mn)", "starting_structure": "a calculated one from the Alexandria database"}, "values": {"refractive_index_at_long_wavelengths": 2.39, "electronic_permittivity": 5.82, "refractive_index_at_589_nm": 2.03, "refractive_index_at_589_nm_by_polarisation": {"at 36° from c": 2.72, "along b": 1.21, "at 51° from a": 2.15}, "birefringence_at_long_wavelengths": 0.701, "birefringence_at_589_nm": 1.503, "abbe_number": null, "onset_of_direct_absorption_at_1_per_μm_eV": 1.71, "onset_above_band_gap_eV": 0.17, "onset_of_direct_absorption_at_10_per_μm_eV": 1.74, "direct_absorption_at_589_nm_per_μm": 25, "efficiency_of_an_ideal_solar_cell_0.5_μm_thick_by_direct_absorption_percent": 25.3}, "ground_state": {"method": "r²SCAN+U+rVV10", "program": "dft", "energy_above_hull_meV_per_atom": 283, "magnetic_order": "antiferromagnetic"}, "notes_on_the_results": {"notes": ["Every transition is moved up by 0.58 eV, which makes the least direct gap 1.71 eV, as in HSE06. The band gap in HSE06 is 1.54 eV, and without phonons nothing is absorbed between the two.", "The transition across r²SCAN+U+rVV10's least direct gap is weak: its Kane energy 2|p|²/m is 0.11 eV, as a mean over polarisations. No transition at that point up to 3.0 eV higher has a mean Kane energy of 1 eV. But absorption is strong just above that gap, so the transition across the least direct gap doesn't describe the edge.", "The polarisations' onsets lie close together: their spread, from where one reaches 1 per μm to where all do, is 0.02 eV.", "Up to 9 eV, the mean ε₂, smoothed by 0.1 eV, has peaks of 7.6 at 1.9 eV, 2.7 at 3.9 eV, 2.4 at 5.2 eV and 5.0 at 7.6 eV.", "Light of 589 nm lies above the direct gap, so the index there is the real part of a complex one, which we haven't tested and which can change fast with the wavelength. The mean index doesn't rise from 656 nm to 486, where it is 2.72 and 1.80, so it has no Abbe number.", "The mean indices, the absorption, its onsets and the efficiency are from n and k averaged over the three principal polarisations, whose permittivities are the eigenvalues of the complex tensor. The electronic permittivity is the mean of those eigenvalues in the static limit, and so needn't be the mean index squared. At 589 nm the three polarisations have indices of 1.21, 2.13 and 2.75, and coefficients 4πk/λ of 17, 4.1 and 55 per μm. The principal polarisations aren't all linear here, so their indices differ from those of linear ones, which give the birefringence. Where the polarisations differ much, a real film or powder can be far from their mean, depending on its grains' size and orientation.", "Sunlight (AM1.5G) offers 27.7 mA/cm² above the band gap of 1.54 eV, of which a film 500 nm thick on a mirror, with no reflection at its front, absorbs 22.2 by direct transitions. With only the radiative loss of a perfect absorber with that gap, a film's efficiency would be 25.3%."]}, "run_times": {"this_property": ["HSE06 single point with band energies (20 atoms, 24 k-points, bands at 7 k-points, spin-polarised): 2.6 min on 16 vCPUs (Intel Xeon).", "r²SCAN+U+rVV10 single point with independent-particle optics (20 atoms, 120 k-points, 184 bands, k·p interpolation between the k-points, spin-polarised): 77 s on 16 vCPUs (AMD EPYC).", "r²SCAN+U+rVV10 single point with independent-particle optics (20 atoms, 120 k-points, 1 k-point for the optics, 47 empty bands, spin-polarised): 46 s on 16 vCPUs (Intel Xeon).", "Together these used 74 vCPU-minutes."]}}